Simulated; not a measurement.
{"formula": "Sr2ZnNpS5", "space_group": "Cmc2_1", "property": "Mössbauer parameters", "of": {"nucleus": "237Np"}, "method": {"name": "r²SCAN", "program": "dft", "known_error": "In our tests its isomer shifts missed 6 measured ones by 6 mm/s on average, of a range of 92."}, "notes": ["The parameters are for atoms at rest. They are calculated with harder PAW data than usual. Velocities are for the γ ray of 59.54 keV. The coupling is eQVzz, for the ground level's tabulated quadrupole moment Q of +3886 mb (Stone, IAEA, INDC(NDS)-0833, 2021).", "The isomer shift is against NpAl₂, from the density at the nucleus by a straight line that is fitted to the measured shifts of 6 sites. So few sites, of which only one is in a metal, make the known error itself unsure. The one of Np(VI) was missed by 16 mm/s when it was left out of the fit. We haven't compared this nucleus's calculated couplings with measured ones.", "Spin–orbit coupling is left out, which can move the gradients at and beside Np. In our tests it moved some heavy elements' by next to nothing, and Bi's in Bi₂Se₃ by over half.", "The gradients are those of the magnetic state, whose order, uneven filling of the orbitals or slight distortion can give a site a gradient or an asymmetry that the structure's symmetry forbids.", "The remaining notes are on the crystal's structure and ground state.", "A partly filled 5f shell has several states in r²SCAN, and a calculation can end in one that is up to 0.1 eV per atom above the lowest, with another gap and another ranking of the magnetic orders.", "The ground state's moments on neptunium are the spins alone, without the orbital moments that spin–orbit coupling brings. The real moments on neptunium, and their order, may be quite different, or they may vanish.", "r²SCAN puts the filled 5f levels of neptunium too high and the empty ones too low, so the real gap may be much wider than r²SCAN's.", "With spin–orbit coupling a gap in r²SCAN is usually too narrow, so it needn't be nearer the real one than the gap without.", "r²SCAN can choose the wrong magnetic order, or give one to a crystal that really has none."], "caution": "The crystal's structure or ground state is in some doubt; see the notes after the results.", "structure": {"cell": {"a": 4.026, "b": 17.343, "c": 12.432}, "sites": [["Sr", "4a", 0, 0.107, 0], ["Sr", "4a", 0, 0.1222, 0.3605], ["Zn", "4a", 0, 0.4462, 0.2468], ["Np", "4a", 0, 0.2047, 0.6624], ["S", "4a", 0, 0.0496, 0.6469], ["S", "4a", 0, 0.2899, 0.0157], ["S", "4a", 0, 0.309, 0.3103], ["S", "4a", 0, 0.3561, 0.6763], ["S", "4a", 0, 0.4976, 0.9099]], "relaxed_in": "r²SCAN", "starting_structure": "a calculated one from the Alexandria database"}, "values": {"sites": {"Np": {"isomer_shift_mm_per_s": -3, "quadrupole_coupling_mm_per_s": null}}}, "ground_state": {"method": "r²SCAN", "program": "dft", "energy_above_hull_meV_per_atom": 17, "magnetic_order": "antiferromagnetic", "kind_of_order_is_decided_in_this_method": false}, "notes_on_the_results": {"notes": ["At Np the calculation gives a quadrupole coupling eQVzz of +21.58 mm/s, from Vzz = +11.0 along c and η = 0.05, with Vzz in 10²¹ V/m².", "No quadrupole coupling is given as a value, since the f shell may be partly filled, and this calculation can't be relied on for which of its orbitals are filled.", "No hyperfine field is given, since at Np it usually comes mostly from the 5f electrons' orbital moment, which needs spin–orbit coupling.", "The remaining notes are on the crystal's structure and ground state.", "The magnetic order is undecided, since the lowest states are too close to rank with confidence.", "The gap depends on the order: in r²SCAN and on the same k-points, another state, with a net moment of 3.0 μB per formula unit, has a gap that is 0.10 eV narrower.", "The ground state's band edges weren't searched for again with spin–orbit coupling, so its gap with that may be too wide."]}, "run_times": {"this_property": ["r²SCAN single point with electric field gradients (36 atoms, 60 k-points, spin-polarised, 800 eV cutoff): 20 min on 16 vCPUs (Intel Xeon)."]}}